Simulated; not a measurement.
{"film": "amorphous In–Ga–Zn oxide (In:Ga:Zn = 2:3:1)", "defect": "one added H", "method": "Plane-wave PAW DFT in VASP 6.6.1, with the potentials In_d, Ga_d_GW, Zn, O and H, at 450 eV, in a periodic amorphous cell of about 72 metal atoms, made self-consistent at the one k-point (¼, ¼, ¼). Each run begins with a rough one in PBEsol, which in a charged cell gives a BRMIX warning, as it starts from neutral atoms. Every run is a single point at a structure that r²SCAN relaxed in our DFT code, in a cell that a learned potential had quenched. A defect's structure is a minimum from a search about one site. It needn't be the lowest there, nor its charge the stable one. The cell has one defect for about 100 O, and a uniform background cancels any charge. Its O are matched to the perfect film's by the least movement, which also names any vacant site, and a distance from the defect is from the nearest of that site and its H. The O K edge is the absorption of X-rays by one O's 1s electron, in the dipole approximation, as the mean of three polarisations. The cell is made self-consistent, without spin, with a whole 1s electron or half of one taken from that O and from the cell, in the meta-GGA r²SCAN or LAK. With that density held, the empty levels are found at four special k-points. A line's energy is its level, plus the cost in total energy of the whole hole in the same functional, plus one constant for each method, which puts crystalline ZnO's highest peak at 537.6 eV, the median of seven published spectra, which span 1.1 eV. Lines are Gaussians, 1 eV wide at half height, and there are no vibrations or excitations of a second electron. Everything is for 528 to 548 eV. The edge is where the cross-section first reaches 0.25 Mb, the mean energy is weighted by it, and a peak is a maximum that stands out by 3% of the highest. An initial-state shift is the depth of r²SCAN's 1s level with no hole, less the mean in the perfect cell. For that, the levels of the half of the atoms that lie furthest from the defect are aligned with the perfect cell's. The O is the hydroxyl's, or at a vacancy the one within 4 Å whose level the vacancy changes most, up or down. It's compared with the O at the same site of the perfect film. A film's spectrum would be the mean over all its O. The initial-state shifts aren't corrected for the charged defect's periodic images or background. In, Ga and Zn count as bonded to O within 2.65, 2.35 and 2.5 Å, and to H within 2.45, 2.2 and 2.25, and H to O within 1.3.", "film's_making": "The film is modelled by 8 cubic, periodic and stoichiometric cells of 174 atoms, with no surface and no hydrogen of their own. A learned potential cooled each from a melt, at 10 K/ps from 1,900 to 700 K, at no pressure. r²SCAN relaxed the cells to zero pressure, though a cube keeps a shear stress of about 1 GPa, and aged them: it put a vacancy (neutral, and +2) or a proton at each O, or a hydride beside each metal atom, relaxed, undid that and relaxed again, and kept any form that was over 0.04 eV lower with no O–O or metal–metal bond. A wider search can still find lower ones. A sputtered or ALD film isn't made so, and its structure may differ.", "known_errors": "At three sites in r²SCAN with a whole hole, a 3×3×3 mesh in place of the four k-points changed the cross-section by 1% on average, and moved the edge and peaks by at most 0.1 eV, though a faint peak can come or go. No larger cell was tried, and no second code has repeated a spectrum.", "lab_check": "Six measured peaks of crystalline β-Ga₂O₃, In₂O₃ and Mg(OH)₂ were compared with our nearest ones. On the scale that we had fixed beforehand, from the highest peaks of ZnO and MgO, r²SCAN's with a whole hole were 1.0 eV off on average, or 30% of the peaks' spacing, which misses our bar of 15%. That matched different peaks of MgO, so after seeing the spectra we set the scale here on ZnO alone. On it the miss is 0.5 eV (15%) with a whole hole in either functional, which is no fresh test. Half a hole does as well on the oxides, but gives no separate first peak in the hydroxide. The heights weren't checked, and we found no measured spectrum of a film like these or of a defect.", "series": "O K edges: added H atoms in amorphous In–Ga–Zn oxide (In:Ga:Zn = 2:3:1)", "cell": {"name": "cell 5, site 104", "atoms_with_no_defect": "In24 Ga36 Zn12 O102", "side_Å": 12.95, "film's_density_g/cm³": 5.81}, "charge": "+1", "hydrogen_is": "a hydroxyl", "atoms_within_4_Å_of_the_defect_or_described_below,_by_their_numbers_in_this_cell,_xyz_in_Å": "H 174: 0.00 0.00 0.00; O 120: -0.01 -0.96 0.22; O 87: -0.44 1.74 -0.28; Ga 45: -0.44 -1.05 2.27; Zn 67: -0.15 -1.70 -1.98; O 147: -2.10 -0.15 1.72; O 104: 0.29 0.82 2.66; Zn 64: 0.48 1.55 -2.34; In 1: 2.01 -2.00 0.52; In 6: -1.42 1.91 1.65; O 112: 2.18 1.07 -1.59; O 164: -0.59 -0.06 -2.89; In 18: -2.73 -1.38 0.04; O 126: 1.75 -2.12 -1.60; O 109: 2.95 -0.20 1.31; Ga 48: 2.10 1.13 2.30; O 173: 1.06 -2.15 2.41; In 7: 1.06 3.36 0.12; O 75: -3.19 -0.10 -1.53; O 97: -1.72 -2.84 -1.35; O 110: -1.82 -2.74 1.55; Ga 34: -1.62 3.05 -1.19; In 3: 2.94 -0.65 -2.54; O 158: -2.79 2.81 0.27; Ga 40: -2.44 0.43 -3.10; O 96: 2.43 2.76 1.52", "O": "atom 120", "is": "a hydroxyl's O", "neighbours_(and_how_many_O_each_metal_has)": "Ga at 2.10 Å (6 O), In at 2.29 Å (6 O), Zn at 2.32 Å (5 O); H at 0.989 Å", "from_the_defect_Å": 0.99, "in_the_perfect_film": "Ga at 1.94 Å (5 O), Zn at 1.99 Å (4 O), In at 2.15 Å (6 O)", "moved_from_there_Å": 0.38, "initial-state_shift_in_r²SCAN_eV": 0.5, "of_which_the_change_from_the_perfect_film_eV": 1.23, "absorption_in_the_perfect_film": {"cross-section_in_Mb_at_every_0.5_eV_from_528_eV": {"r²SCAN, whole hole": "0.00 0.00 0.00 0.00 0.01 0.04 0.12 0.26 0.43 0.57 0.71 0.82 0.86 0.78 0.66 0.60 0.60 0.59 0.62 0.70 0.75 0.75 0.73 0.72 0.75 0.71 0.62 0.57 0.57 0.51 0.41 0.34 0.32 0.30 0.28 0.28 0.30 0.35 0.38 0.41 0.41", "r²SCAN, half a hole": "0.00 0.00 0.00 0.01 0.05 0.10 0.19 0.30 0.43 0.57 0.70 0.79 0.87 0.84 0.74 0.69 0.64 0.62 0.72 0.82 0.85 0.84 0.81 0.84 0.88 0.85 0.78 0.80 0.82 0.69 0.53 0.45 0.40 0.36 0.33 0.33 0.37 0.41 0.45 0.46 0.43", "LAK, whole hole": "0.00 0.00 0.00 0.00 0.02 0.05 0.13 0.27 0.42 0.56 0.71 0.82 0.86 0.77 0.63 0.58 0.58 0.57 0.59 0.66 0.71 0.73 0.70 0.69 0.71 0.67 0.60 0.57 0.55 0.50 0.40 0.33 0.32 0.30 0.28 0.28 0.30 0.34 0.38 0.41 0.40"}, "peaks_in_eV_(and_Mb)": {"r²SCAN, whole hole": "533.9 (0.86), 538.3 (0.75), 540.0 (0.75)", "r²SCAN, half a hole": "534.1 (0.88), 538.2 (0.85), 540.1 (0.88), 541.8 (0.83), 547.4 (0.46)", "LAK, whole hole": "533.9 (0.86), 538.4 (0.73)"}, "edge_eV": {"r²SCAN, whole hole": 531.47, "r²SCAN, half a hole": 531.27, "LAK, whole hole": 531.45}, "mean_energy_eV": {"r²SCAN, whole hole": 538.65, "r²SCAN, half a hole": 538.87, "LAK, whole hole": 538.64}}, "absorption_with_the_defect": {"cross-section_in_Mb_at_every_0.5_eV_from_528_eV": {"r²SCAN, whole hole": "0.00 0.00 0.00 0.00 0.00 0.00 0.00 0.00 0.01 0.05 0.15 0.29 0.44 0.57 0.72 0.89 1.05 1.04 0.96 0.98 0.98 0.95 1.13 1.36 1.32 1.13 0.85 0.59 0.43 0.32 0.28 0.28 0.28 0.30 0.30 0.29 0.26 0.26 0.26 0.25 0.27", "r²SCAN, half a hole": "0.00 0.00 0.00 0.00 0.00 0.00 0.00 0.02 0.05 0.10 0.19 0.30 0.41 0.52 0.59 0.69 0.78 0.75 0.70 0.74 0.78 0.87 1.13 1.36 1.50 1.66 1.59 1.21 0.83 0.61 0.49 0.42 0.40 0.39 0.37 0.33 0.31 0.30 0.29 0.30 0.32", "LAK, whole hole": "0.00 0.00 0.00 0.00 0.00 0.00 0.00 0.00 0.01 0.04 0.12 0.26 0.41 0.55 0.72 0.91 1.09 1.10 0.99 0.96 0.96 0.89 1.00 1.25 1.28 1.12 0.87 0.60 0.44 0.34 0.28 0.27 0.27 0.29 0.30 0.29 0.27 0.25 0.26 0.25 0.27"}, "peaks_in_eV_(and_Mb)": {"r²SCAN, whole hole": "536.2 (1.07), 539.6 (1.38)", "r²SCAN, half a hole": "536.1 (0.78), 540.6 (1.68)", "LAK, whole hole": "536.2 (1.13), 539.8 (1.31)"}, "edge_eV": {"r²SCAN, whole hole": 533.36, "r²SCAN, half a hole": 533.28, "LAK, whole hole": 533.47}, "mean_energy_eV": {"r²SCAN, whole hole": 539.17, "r²SCAN, half a hole": 539.84, "LAK, whole hole": 539.19}}, "change_from_the_perfect_film_eV": {"edge": {"r²SCAN, whole hole": 1.89, "r²SCAN, half a hole": 2.01, "LAK, whole hole": 2.02}, "mean energy": {"r²SCAN, whole hole": 0.52, "r²SCAN, half a hole": 0.97, "LAK, whole hole": 0.55}}, "run_times": ["r²SCAN ground state, with core levels and field gradients, in VASP, 2 runs (174 to 175 atoms): 633 to 768 s each on 16 vCPUs (Intel Xeon).", "r²SCAN single point with a core hole, and its absorption at that density, in VASP, 2 runs (174 to 175 atoms): 1,428 to 2,399 s each on 16 vCPUs (Intel Xeon).", "r²SCAN single point with half a core hole, and its absorption at that density, in VASP, 2 runs (174 to 175 atoms): 2,015 to 2,688 s each on 16 vCPUs (AMD EPYC).", "LAK single point with a core hole, and its absorption at that density, in VASP, 2 runs (174 to 175 atoms): 1,962 to 3,091 s each on 16 vCPUs (AMD EPYC, Intel Xeon).", "LAK ground state, with core levels and field gradients, in VASP, 2 runs (174 to 175 atoms): 819 to 1,080 s each on 16 vCPUs (AMD EPYC)."]}